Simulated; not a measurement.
{"formula": "FePtSbO6", "space_group": "P-31c", "property": "phonon spectrum", "method": {"name": "harmonic phonons by finite displacements in r²SCAN+U", "program": "The DFT code for the forces and phonopy 4.13 for the interpolation, with our own scripts for the force constants and sums", "known_error": "In our tests of r²SCAN on magnetic insulators, mostly with a U, the highest optical frequency at Γ, without any longitudinal shift, was typically 1% from the measured one and at worst 35% (17 crystals), and the entropy, which lacks the spins' part, up to 22% too low (4)."}, "notes": ["The force constants are from frozen waves at 4 distinct wavevectors, on a superlattice that is at least 10 Å across.", "The LO–TO splitting is from Born charges and ε∞ found by perturbation theory with PBEsol+U, on the crystal as relaxed in PBEsol+U, with a U of 3.5 eV on Fe, so the longitudinal modes and the highest frequency are less sure than the rest.", "The sums over the modes are given whether or not the crystal survives to each temperature, and leave out anharmonicity, thermal expansion and the spins' part.", "An instability between the calculated wavevectors could be missed, as could a weak one to a uniform strain.", "The Debye temperature is that of a Debye spectrum with the same mean frequency, and can lie far from the usual one, which rests on the sound waves.", "The dispersion's lines are in the reciprocal axes of the conventional cell, and run from Γ up to the wave that doubles the primitive cell. A point with * is interpolated, which is least sure for the lowest branches, and can make a real mode imaginary. At ζ = 0 the longitudinal modes have their shift for that direction.", "The values leave out spin–orbit coupling.", "The remaining notes are on the crystal's structure and ground state.", "In our tests on oxides, the gap in r²SCAN with a U missed measured ones by 0.5 eV on average, and was about as often too wide as too narrow.", "r²SCAN+U can choose the wrong magnetic order, or give one to a crystal that really has none."], "values": {"has_imaginary_modes": false, "highest_frequency_cm-1": 695, "optical_frequencies_at_gamma_cm-1": [103, 103, 135, 151, 157, 181, 181, 215, 217, 217, 240, 240, 257, 264, 264, 278, 290, 290, 326, 326, 337, 337, 343, 377, 386, 386, 425, 530, 530, 532, 532, 537, 545, 545, 549, 554, 554, 568, 592, 596, 596, 607, 607, 607, 618, 618, 644, 644, 663, 677, 695], "frequencies_at_zone_boundary_cm-1": {"A": [66, 66, 66, 66, 93, 93, 162, 162, 203, 203, 203, 203, 259, 259, 259, 259, 269, 269, 292, 292, 292, 292, 302, 302, 372, 372, 372, 372, 409, 409, 519, 519, 519, 519, 549, 549, 566, 566, 566, 566, 592, 592, 592, 592, 602, 602, 635, 635, 635, 635, 667, 667, 689, 689], "M": [96, 109, 114, 115, 120, 144, 156, 159, 164, 176, 195, 200, 219, 219, 230, 247, 262, 265, 266, 277, 289, 303, 320, 321, 339, 352, 369, 387, 407, 423, 517, 521, 523, 529, 534, 542, 558, 560, 573, 580, 586, 595, 597, 605, 609, 609, 618, 624, 631, 635, 650, 660, 684, 692], "L": [108, 108, 113, 113, 128, 128, 165, 165, 177, 177, 177, 177, 219, 219, 239, 239, 260, 260, 282, 282, 293, 293, 318, 318, 353, 353, 375, 375, 415, 415, 508, 508, 537, 537, 546, 546, 551, 551, 569, 569, 591, 591, 601, 601, 617, 617, 619, 619, 632, 632, 654, 654, 686, 686]}, "dispersion_cm-1": {"(ζ, 0, 0)": {"ζ = 0": [0, 0, 0, 103, 103, 135, 151, 157, 181, 183, 215, 217, 239, 240, 248, 257, 264, 264, 278, 290, 298, 326, 326, 337, 343, 350, 377, 386, 386, 425, 530, 530, 532, 537, 544, 545, 549, 554, 554, 568, 592, 596, 596, 598, 607, 607, 618, 618, 631, 644, 662, 663, 677, 695], "ζ = 1/4*": [62, 75, 109, 114, 122, 126, 137, 149, 189, 191, 202, 205, 209, 230, 245, 248, 260, 275, 277, 280, 287, 317, 321, 342, 345, 345, 368, 378, 412, 419, 525, 526, 531, 537, 539, 542, 555, 558, 559, 569, 572, 590, 600, 608, 611, 613, 614, 618, 636, 644, 654, 660, 688, 688], "ζ = 1/2": [96, 109, 114, 115, 120, 144, 156, 159, 164, 176, 195, 200, 219, 219, 230, 247, 262, 265, 266, 277, 289, 303, 320, 321, 339, 352, 369, 387, 407, 423, 517, 521, 523, 529, 534, 542, 558, 560, 573, 580, 586, 595, 597, 605, 609, 609, 618, 624, 631, 635, 650, 660, 684, 692]}, "(ζ, ζ, 0)": {"ζ = 0": [0, 0, 0, 103, 103, 135, 151, 157, 181, 183, 215, 217, 239, 240, 248, 257, 264, 264, 278, 290, 298, 326, 326, 337, 343, 350, 377, 386, 386, 425, 530, 530, 532, 537, 544, 545, 549, 554, 554, 568, 592, 596, 596, 598, 607, 607, 618, 618, 631, 644, 662, 663, 677, 695], "ζ = 1/3*": [117, 117, 121, 123, 127, 127, 154, 154, 175, 188, 188, 188, 209, 209, 241, 241, 246, 259, 280, 298, 298, 304, 304, 307, 355, 355, 374, 374, 403, 421, 518, 525, 525, 538, 538, 551, 563, 563, 566, 570, 571, 583, 583, 600, 600, 613, 629, 629, 637, 637, 654, 654, 686, 692], "ζ = 1/2": [96, 109, 114, 115, 120, 144, 156, 159, 164, 176, 195, 200, 219, 219, 230, 247, 262, 265, 266, 277, 289, 303, 320, 321, 339, 352, 369, 387, 407, 423, 517, 521, 523, 529, 534, 542, 558, 560, 573, 580, 586, 595, 597, 605, 609, 609, 618, 624, 631, 635, 650, 660, 684, 692]}, "(0, 0, ζ)": {"ζ = 0": [0, 0, 0, 103, 103, 135, 157, 169, 181, 181, 217, 217, 240, 240, 256, 257, 264, 264, 287, 290, 290, 326, 326, 337, 337, 343, 377, 386, 386, 425, 530, 530, 532, 532, 537, 545, 545, 554, 554, 567, 592, 596, 596, 607, 607, 607, 618, 618, 644, 644, 655, 663, 677, 695], "ζ = 1/4*": [35, 35, 50, 92, 92, 124, 157, 167, 189, 189, 214, 214, 245, 245, 263, 263, 265, 265, 289, 289, 289, 307, 307, 326, 355, 355, 383, 383, 390, 421, 520, 520, 530, 530, 540, 550, 550, 561, 566, 566, 593, 593, 596, 599, 599, 606, 625, 625, 642, 642, 661, 665, 680, 695], "ζ = 1/2": [66, 66, 66, 66, 93, 93, 162, 162, 203, 203, 203, 203, 259, 259, 259, 259, 269, 269, 292, 292, 292, 292, 302, 302, 372, 372, 372, 372, 409, 409, 519, 519, 519, 519, 549, 549, 566, 566, 566, 566, 592, 592, 592, 592, 602, 602, 635, 635, 635, 635, 667, 667, 689, 689]}}, "density_of_states": {"bin_width_cm-1": 40, "percent_of_modes": [0, 1, 6, 7, 6, 7, 8, 8, 5, 5, 3, 0, 2, 13, 9, 13, 4, 4]}, "mean_frequency_cm-1": 398, "mean_frequency_by_element_cm-1": {"Fe": 216, "Pt": 206, "Sb": 235, "O": 487}, "debye_temperature_of_the_mean_frequency_K": 763, "widest_gap_cm-1": 80, "branch_groups": [{"branches": 30, "range_cm-1": [0, 428], "kinetic_energy_percent": {"O": 44, "Fe": 20, "Sb": 18, "Pt": 18}}, {"branches": 22, "range_cm-1": [508, 667], "kinetic_energy_percent": {"O": 94}}, {"branches": 2, "range_cm-1": [677, 695], "kinetic_energy_percent": {"O": 94}}], "zero_point_energy_meV_per_atom": 74.0, "vibrational_free_energy_meV_per_atom": {"50 K": 74, "100 K": 73, "200 K": 66, "298 K": 52, "600 K": -24, "1000 K": -180}, "vibrational_entropy_J_per_K_mol_atoms": {"50 K": 0.8, "100 K": 3.4, "200 K": 10.2, "298 K": 16.5, "600 K": 31.1, "1000 K": 43.1}, "isochoric_heat_capacity_J_per_K_mol_atoms": {"50 K": 2.0, "100 K": 6.3, "200 K": 13.6, "298 K": 18.1, "600 K": 22.8, "1000 K": 24.1}, "isochoric_specific_heat_at_298_K_J_per_g_K": 0.347, "mean_on_site_force_constant_N_per_m": {"Fe": 169, "Pt": 733, "Sb": 544, "O": 246}, "rms_displacement_along_one_axis_at_298_K_Å": {"Fe": 0.064, "Pt": 0.048, "Sb": 0.053, "O": 0.069}, "rms_displacement_along_one_axis_at_0_K_Å": {"Fe": 0.039, "Pt": 0.024, "Sb": 0.028, "O": 0.051}, "rms_displacement_by_axis_at_298_K_Å": {"Fe": {"c": 0.065, "perpendicular to c": 0.064}, "Pt": {"c": 0.054, "perpendicular to c": 0.045}, "Sb": {"c": 0.06, "perpendicular to c": 0.049}, "O": {"c": 0.072, "perpendicular to c": 0.067}}}, "structure": {"cell": {"a": 5.134, "c": 8.672}, "sites": [["Fe", "2b", 0, 0, 0], ["Pt", "2c", "1/3", "2/3", 0.25], ["Sb", "2d", "2/3", "1/3", 0.25], ["O", "12i", 0.0025, 0.3404, 0.6277]], "relaxed_in": "r²SCAN+U (U = 2.5 eV on Fe)", "starting_structure": "a calculated one from the Alexandria database"}, "ground_state": {"method": "r²SCAN+U", "program": "dft", "energy_above_hull_meV_per_atom": 64, "magnetic_order": "antiferromagnetic"}, "notes_on_the_results": {"notes": ["The optical frequencies at Γ are without the shift of the longitudinal modes, which takes none above the highest.", "The zone's boundary is listed only where a wave doubles the cell. The softest mode there has 45% of its kinetic energy on Pt, 26% on Sb and 19% on O, and moves the atoms mostly perpendicular to c.", "The forces are those of its calculated antiferromagnetic order at 0 K."]}, "run_times": {"this_property": ["r²SCAN+U single point, 48 runs (spin-polarised): from 13 s (18 atoms, 144 k-points) to 97 s (36 atoms, 72 k-points) on 16 vCPUs, summing to 43 min.", "PBEsol+U single point (18 atoms, 48 k-points, spin-polarised): 7 s on 4 vCPUs (Intel Xeon 6975P-C).", "PBEsol+U single point (18 atoms, 245 k-points, spin-polarised): 13 s on 16 vCPUs (AMD EPYC).", "PBEsol+U relaxation (18 atoms, 48 k-points, spin-polarised, 6 steps): 27 s on 4 vCPUs (Intel Xeon Platinum 8259CL).", "PBEsol+U single point with band energies, 3 runs (18 atoms, 245 k-points, spin-polarised): from 18 s (bands at 21 k-points) to 72 s (bands at 53 k-points) on 4 vCPUs, summing to 2.0 min.", "PBEsol+U DFPT permittivity and Born charges with their ground state (18 atoms, 144 k-points, further k-points of its own for the field's response, spin-polarised): 2.8 min on 4 vCPUs (Intel Xeon 6975P-C).", "phonopy, phonon spectrum and thermal properties from given force constants (18 atoms): 5 s on 4 vCPUs (AMD EPYC).", "phonopy, phonon density of states from given force constants (18 atoms): 3 s on 4 vCPUs (AMD EPYC).", "phonopy, phonon dispersion from given force constants (18 atoms): 2 s on 4 vCPUs (AMD EPYC).", "Together these used 12 vCPU-hours."]}}